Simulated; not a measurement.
{"formula": "C4H6CuN6Na2O4", "space_group": "P2/c", "property": "band gap and magnetic moments under pressure", "method": {"name": "r²SCAN+rVV10, from cells of slightly less and more volume with the shape and atoms relaxed, at 0 K", "program": "dft", "known_error": "In our tests of r²SCAN on nine mostly stiff crystals without moments, the gap's dE/d ln V was on average 1.0 eV from the measured one and its dE/dP 7 meV per GPa, though a soft crystal's error per GPa can be many times that, and those tests say nothing of a magnet's slopes."}, "notes": ["The remaining notes are on the crystal's structure and ground state.", "r²SCAN makes azides too stable beside N₂. So an azide can seem stable though the real one would release energy by giving off N₂.", "r²SCAN binds monovalent Cu in oxides too weakly against divalent Cu and the metal, by about 0.1 eV for each Cu atom in our test against measurement. So it makes Cu₂O unstable against CuO and Cu, though the real one is stable.", "Without a U, the gap in r²SCAN+rVV10 of a compound with moments on an open d shell can be several times too narrow.", "r²SCAN+rVV10 can choose the wrong magnetic order, or give one to a crystal that really has none."], "caution": "Some of these results are doubtful; see the notes after them.", "structure": {"cell": {"a": 6.624, "b": 7.781, "c": 11.137, "beta": 121.68}, "sites": [["Na", "4g", 0.2238, 0.1522, 0.1077], ["Cu", "2e", 0, 0.8813, 0.25], ["C", "4g", 0.3034, 0.1349, 0.4163], ["C", "4g", 0.4018, 0.2797, 0.5209], ["O", "4g", 0.1205, 0.0568, 0.4019], ["O", "4g", 0.3954, 0.0936, 0.3473], ["N", "4g", 0.0096, 0.2827, 0.6227], ["N", "4g", 0.1011, 0.4212, 0.6582], ["N", "4g", 0.1891, 0.4452, 0.1871], ["H", "4g", 0.2763, 0.3865, 0.4794], ["H", "4g", 0.4207, 0.2399, 0.6202], ["H", "4g", 0.4286, 0.323, 0.9615]], "relaxed_in": "r²SCAN+rVV10", "starting_structure": "a measured one from the Crystallography Open Database"}, "values": {"gap_slope_with_pressure_meV_per_GPa": -9.4, "gap_slope_with_log_volume_eV": 0.22, "least_direct_gap_slope_with_log_volume_eV": 0.12, "log_moment_slope_with_log_volume": 0.05, "hydrostatic_bulk_modulus_GPa": 23.3}, "ground_state": {"method": "r²SCAN+rVV10", "program": "dft", "energy_above_hull_meV_per_atom": 264, "band_gap_eV": 1.38, "magnetic_order": "antiferromagnetic"}, "notes_on_the_results": {"notes": ["With 2% less and more volume (steps of 0.02 in ln V), and the shape and atoms relaxed, in the same magnetic order, the pressure changes by +0.50 and −0.43 GPa, which is a bulk modulus of 23.3 GPa. Each 1% of volume changes a by 0.21%, b by 0.30% and c by 0.34%, and the angles too.", "The r²SCAN+rVV10 gap changes by −4 meV when squeezed and by +5 meV when stretched, so dE/d ln V is 0.22 eV and dE/dP is −9.4 meV per GPa.", "The least direct gap changes by −2 meV when squeezed and by +2 meV when stretched, so its dE/d ln V is 0.12 eV and its dE/dP is −5.2 meV per GPa.", "The integral of the spin density's size, which is 0.05 μB per atom, changes by −0.09% when squeezed and by +0.10% when stretched, so d ln m/d ln V is 0.05.", "A slope of under 1 eV in the volume is within the method's error, so even its sign is unsure."]}, "run_times": {"this_property": ["r²SCAN+rVV10 relaxation in a fixed cell, 7 runs (46 atoms, 80 k-points, spin-polarised): from 2.2 min (5 steps) to 4.9 min (9 steps) on 16 vCPUs (AMD EPYC), summing to 25 min.", "r²SCAN+rVV10 single point with band energies, 3 runs (46 atoms, 80 k-points, spin-polarised): from 50 s (bands at 28 k-points) to 79 s (bands at 47 k-points) on 16 vCPUs (AMD EPYC), summing to 3.4 min.", "Together these used 7.4 vCPU-hours."]}}